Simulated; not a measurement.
{"formula": "WB", "space_group": "I4_1/amd", "property": "the elastic constants, and the bulk, shear and Young's moduli, in a hybrid", "method": {"name": "small strains in a hybrid, starting from the crystal as relaxed in PBE0", "program": "dft", "run_in": "PBE0", "as_run": ["The DFT code strained the relaxed crystal in PBE0. Its stresses are corrected for a coarse k-mesh by runs of r²SCAN. r²SCAN has next to no gap there, so a second coarse mesh checks that correction. With unscreened exchange a metal's shear constants may be further off."], "in_general": "The crystal is strained slightly along each independent direction, in the hybrid that relaxed it and its own magnetic order. Each cell's atoms are relaxed on a coarse k-mesh, and r²SCAN's change of stress on a fine one corrects for that, except in a magnetic or correlated insulator, or where a strain nearly closes r²SCAN's gap. The moduli are Hill's means at 0 K. The DFT code relaxes the crystal and each strained cell's atoms, and gives the stresses. Our own scripts combine them and fit the constants.", "caveats": ["Those differ slightly, which adds to the error of any difference between the runs, and can by itself fail a check."]}, "caution": "Some of these results are doubtful; see the notes after them.", "structure": {"origin_choice": 2, "cell": {"a": 3.122, "c": 16.863}, "sites": [["W", "8e", 0, 0.25, 0.0718], ["B", "8e", 0, 0.25, 0.2185]], "relaxed_in": "PBE0", "starting_structure": "a measured one from the Crystallography Open Database"}, "values": {"bulk_modulus_in_GPa": 375, "shear_modulus_in_GPa": 237, "Young's_modulus_in_GPa": 587}, "notes_on_the_results": {"notes": ["The DFT code strained the relaxed crystal in PBE0. Its stresses are corrected for a coarse k-mesh by runs of r²SCAN. r²SCAN has next to no gap there, so a second coarse mesh checks that correction. With unscreened exchange a metal's shear constants may be further off.", "Elastic constants in GPa (atoms relaxed under strains of about 2%, x along a and y in the plane of a and b): C₁₁ = 630, C₁₂ = 250, C₁₃ = 238, C₃₃ = 662, C₄₄ = 257, C₆₆ = 287.", "A polycrystal, by Hill's mean: bulk modulus 375 GPa, shear modulus 237 GPa, Young's modulus 587 GPa, Poisson's ratio 0.24.", "With 243 k-points on the coarse mesh in place of 144, the bulk and shear moduli are 374 and 236 GPa, and single strains' stiffnesses move by up to 5%.", "Held at PBE0's lattice and not its own, and with its atoms relaxed, r²SCAN gives a bulk modulus of 372 GPa and a shear modulus of 226 GPa."], "on_the_method": {"caveats": ["With 243 k-points on the coarse mesh in place of 144, the bulk and shear moduli are 374 and 236 GPa, and single strains' stiffnesses move by up to 5%."]}}, "run_times": {"this_calculation": ["r²SCAN relaxation in a fixed cell for the elastic constants, 5 runs (8 atoms, 22×22×22 k-mesh): from 55 s (3 steps) to 2.9 min (5 steps) on 16 vCPUs (AMD EPYC), summing to 7.9 min.", "PBE0 relaxation in a fixed cell for the elastic constants, 4 runs (8 atoms, 144 k-points, 5 steps): 3.3 to 72 min each on 16 vCPUs (AMD EPYC), summing to 3.4 h.", "r²SCAN single point for the elastic constants, 8 runs (8 atoms): from 4 s (144 k-points) to 8 s (243 k-points) on 4 vCPUs, summing to 47 s.", "r²SCAN single point for the elastic constants, 4 runs (8 atoms, 22×22×22 k-mesh): 17 to 40 s each on 16 vCPUs (AMD EPYC), summing to 1.9 min.", "PBE0 single point for the elastic constants, 4 runs (8 atoms, 243 k-points): 22 to 44 s each on 16 vCPUs (AMD EPYC), summing to 2.4 min.", "Together these used 57 vCPU-hours."]}}